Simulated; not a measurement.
{"formula": "SiO2", "space_group": "Cmc2_1", "property": "elastic stiffness", "method": {"name": "r²SCAN, from the stresses under small strains with the atoms relaxed, at 0 K", "program": "dft", "known_error": "In our tests of r²SCAN on semiconductors and insulators without moments, the bulk modulus was typically 6% from the measured one (167 crystals), and the shear modulus 4%, mostly too high (57)."}, "notes": ["The remaining notes are on the crystal's structure and ground state.", "The gap in r²SCAN is typically 20 to 30% too narrow, by our tests."], "caution": "Some of these results are doubtful; see the notes after them.", "values": {"bulk_modulus_GPa": null, "shear_modulus_GPa": null, "young_modulus_GPa": null, "poisson_ratio": null, "elastically_stable": null, "elastic_constants_GPa": null, "density_g_per_cm3": 1.94}, "measured": ["Measured on SiO2 (amorphous, fused quartz): density 2200 kg/m³ (298 K).", "Measured on SiO2 (amorphous, quartz glass): density 2.21 g/cm³ (293 K).", "Measured on SiO2 (hexagonal quartz-like): density 2.65 g/cm³."], "structure": {"cell": {"a": 14.031, "b": 17.374, "c": 5.054}, "sites": [["Si", "4a", 0, 0.1218, 0], ["Si", "4a", 0, 0.2262, 0.5], ["Si", "8b", 0.2043, 0.0487, 0.0664], ["Si", "8b", 0.2061, 0.2887, 0.5673], ["O", "4a", 0, 0.1535, 0.6996], ["O", "4a", 0, 0.1945, 0.1996], ["O", "8b", 0.0925, 0.279, 0.5477], ["O", "8b", 0.0924, 0.0692, 0.0478], ["O", "8b", 0.2288, 0.0193, 0.3607], ["O", "8b", 0.2322, 0.3767, 0.4992], ["O", "8b", 0.2414, 0.2688, 0.8633]], "relaxed_in": "r²SCAN", "starting_structure": "a calculated one from the Materials Project"}, "ground_state": {"method": "r²SCAN", "program": "dft", "energy_above_hull_meV_per_atom": 13, "magnetic_order": "none"}, "notes_on_the_results": {"notes": ["A strain of about 1% moves atoms by up to 0.32 Å, too far for the stresses to be taken as linear in it, so there are no reliable elastic constants. The crystal is very soft along that motion, or unstable. Atoms of the site O2, counting that element's sites in the structure's order, move furthest, one of them roughly along a, under the strain ε₃ = −1%, ε₆ = +1.5% (x along a and y in the plane of a and b).", "A linear fit to the stresses all the same gives, in GPa, C₁₁ = 109, C₁₂ = 23.3, C₁₃ = 1.0, C₂₂ = 69.7, C₂₃ = −9.1, C₃₃ = 58.3, C₄₄ = 43.4, C₅₅ = 16.1, C₆₆ = 17.0 (atoms relaxed under strains of about 1%, x along a and y in the plane of a and b). Hill's mean of those gives a bulk modulus of 27.3 GPa and a shear modulus of 27.3 GPa. These numbers may be far off, and don't count as results.", "The remaining notes are on the crystal's structure and ground state.", "The crystal lies 13 meV per atom above another structure of this formula, a measured one (COD 9005017) in space group P3_221."]}, "run_times": {"this_property": ["r²SCAN relaxation in a fixed cell for the elastic constants, 6 runs (36 atoms, 40 k-points): from 46 s (5 steps) to 1.7 min (12 steps) on 16 vCPUs (AMD EPYC), summing to 6.9 min."]}}